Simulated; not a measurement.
{"formula": "MgGa2O4", "space_group": "Imma", "property": "point defect", "of": {"defect": "Mg on Ga's site", "site": ["Ga", "4a", 0, 0, 0]}, "method": {"name": "HSE06 supercell at one k-point, with the atoms held where r²SCAN left them after a search in PBEsol, and corrected for its size", "program": "VASP 6.6.1, with our DFT code for the band gap and the permittivities, and pydefect 0.10.1 for the correction", "known_error": "This sort of defect wasn't checked systematically, but donors' levels deeper than 0.1 eV were 0.3 eV from measured ones on average, and anion vacancies' 0.5 eV; it binds localised holes less deeply than our study in r²SCAN, by up to 2 eV in the widest gaps."}, "notes": ["Charges from +1 to −1 were calculated, in a supercell of 84 atoms whose images lie 10.1 Å apart. There, at one mean-value k-point, away from Γ, VASP relaxed nine defect structures with PBEsol, and then, with r²SCAN, the best at each charge that the defect held. A relaxation stops, often at its first step in the second functional, once it is predicted to gain under 4 meV more in the first or 8 meV in the second, and that gain is counted. One that runs out of steps may have up to 50 meV left. The size correction (after Kumagai and Oba) uses a static permittivity of 9.1 to 10.5 by axis. Of two sites it is on the one that is lowest at a charge of −1, by 0.19 eV in PBEsol. Its other charges were started only there, and on another site its levels may differ.", "Only the nearest neighbours are listed, so longer bonds may be left out.", "The remaining notes are on the crystal's structure and ground state.", "The gap in r²SCAN is typically 20 to 30% too narrow, by our tests."], "caution": "Some of these results are doubtful; see the notes after them.", "structure": {"cell": {"a": 5.814, "b": 5.898, "c": 8.241}, "sites": [["Mg", "4c", 0.25, 0.25, 0.25], ["Ga", "4a", 0, 0, 0], ["Ga", "4e", 0, 0.25, 0.6347], ["O", "8h", 0, 0.009, 0.2375], ["O", "8i", 0.2359, 0.25, 0.0003]], "relaxed_in": "r²SCAN", "starting_structure": "a calculated one from the Materials Project"}, "values": {"host_band_gap_eV": 4.55, "stable_charges": [0, -1], "further_charges_may_be_stable": true, "transition_levels": [{"charges": "0/-1", "above_valence_band_eV": 0.71, "below_conduction_band_eV": 3.84}]}, "ground_state": {"method": "r²SCAN", "program": "our DFT code", "energy_above_hull_meV_per_atom": 6, "magnetic_order": "none"}, "notes_on_the_results": {"notes": ["VASP then ran HSE06 on two of the defect's structures and on the perfect cell, with the atoms held. Those are the states that were stable in r²SCAN or might become so, and the hybrid hasn't tested any other charge. The valence-band top is the perfect cell's highest level, moved by r²SCAN's step from its k-point to the true top, and the gap of 4.5 eV is HSE06's by our DFT code.", "As the Fermi level rises through the gap, the defect's charge goes from 0 to −1. (0/−1) lies 0.71 eV above the valence-band top and 3.84 eV below the conduction-band bottom. No positive state was found to be stable in the gap (but no starting structure put a second hole into the first one's distortion).", "Counting from the valence-band top, the study from r²SCAN's energies, in the same gap, has (0/−1) at 1.39 eV. That study's energy at a charge of 0 isn't plain r²SCAN's, whose self-interaction tends to spread a carrier. The trapped hole's energy is taken from its orbital, as calculated in the same structure without that carrier.", "At a charge of −1, it has 6 O at 2.03 to 2.07 Å, where Ga had 6 O at 1.96 to 2.01 Å. At a charge of 0, with one unpaired electron and 69% of the atoms' spin on one O, it has 6 O at 1.98 to 2.12 Å, where Ga had 6 O at 1.96 to 2.01 Å.", "With self-interaction taken out, the study in r²SCAN traps a hole 1.39 eV from the valence-band top, at a charge of 0. Methods can differ by half an eV or more on such a carrier, even on one structure.", "HSE06 often makes so wide a gap too narrow, by a few tenths of an eV or, in the widest, by over 2 eV, so levels may lie further from one edge or both than is given, and one just inside the true gap may be missed.", "The remaining notes are on the crystal's structure and ground state.", "The crystal lies 6 meV per atom above another structure of this formula, one from OQMD in space group P4_122."]}, "run_times": {"this_property": ["Our DFT code, r²SCAN single point (14 atoms, 4×4×4 k-mesh): 5 s on 4 vCPUs (Intel Xeon 6975P-C).", "Our DFT code, HSE06 single point with band energies (14 atoms, 48 k-points, bands at 1 k-point): 23 s on 16 vCPUs (AMD EPYC).", "Our DFT code, r²SCAN single point with band energies (14 atoms, 5×5×5 k-mesh, bands at 4 k-points): 8 s on 4 vCPUs (AMD EPYC).", "Our DFT code, r²SCAN DFPT Γ-point phonons, permittivity and Born charges with their ground state (14 atoms, 4×4×4 k-mesh, further k-points of its own for the field's response): 25 s on 16 vCPUs (AMD EPYC).", "pydefect, finite-size charge corrections, 15 runs: 2 to 3 s each on 4 vCPUs (AMD EPYC), summing to 36 s.", "Its runs, timed or not, include those on the perfect crystal, and the semilocal search for the defect's structures."]}}